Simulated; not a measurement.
{"formula": "Sc2Rh5AlB2", "space_group": "P4/mbm", "property": "surface energy and work function", "of": {"face": "(1 1 0)", "terminations": ["B, with 2 Rh (out of ScRh2) at 0.69 Å and 2 Al at 1.65 Å beneath it as cut", "Sc (out of ScRh2), with 2 Rh at 0.90 Å beneath it as cut"]}, "method": {"name": "r²SCAN on a slab", "program": "dft", "known_error": "In our r²SCAN tests, work functions were 0.2 eV too low on average and up to 0.7 (37 faces of 16 crystals), and five elements' mean surface energies within 21% of measurement; compounds' are untested."}, "notes": ["The surface stress is rough: in our test on one face of a metal, it went from 0.8 to 1.9 N/m with the mesh and the thickness.", "The cut isn't flat, but goes round some atoms.", "The cut breaks 20.1 Sc–Rh (2.83 to 2.92 Å), 15.1 Rh–Rh (2.71 to 2.99 Å), 10.0 Rh–Al (2.60 Å), 7.5 Sc–B (2.63 to 2.82 Å) and 5.0 Rh–B (2.23 Å) bonds per nm², for the two new faces together.", "The slab's two sides differ, so its energy and stress are their means, and any pair of numbers is in the order of the terminations.", "The slab is bare and stoichiometric. A learned potential (PET-OMat) chose its cut and starting positions, from which r²SCAN relaxed it, with its middle held. A reconstruction may have been missed, and no other thickness was tried."], "structure": {"cell": {"a": 9.282, "c": 3.036}, "sites": [["Sc", "4g", 0.1751, 0.6751, 0], ["Rh", "2c", 0, 0.5, 0.5], ["Rh", "8j", 0.0707, 0.2163, 0.5], ["Al", "2a", 0, 0, 0], ["B", "4g", 0.3757, 0.8757, 0]], "relaxed_in": "r²SCAN", "starting_structure": "a calculated one from the Materials Cloud three-dimensional crystals database, as copied in the data set Massive Atomic Diversity", "slab": {"atoms": 40, "thickness_A": 13.1, "surface_cell": {"a": 3.04, "b": 13.13, "gamma": 90.0}}}, "values": {"mean_surface_energy_J_per_m2": 2.52, "work_function_eV": [4.88, 4.36], "mean_tensile_surface_stress_averaged_over_directions_N_per_m": 1.9, "outer_atoms_move_out_from_slab_middle_A": [{"B": -0.28}, {"Sc": -0.15}]}, "ground_state": {"method": "r²SCAN", "program": "dft", "energy_above_hull_meV_per_atom": 0, "magnetic_order": "none"}, "notes_on_the_results": {"notes": ["Another cut of this face gives 2.39 J/m²."]}, "run_times": {"this_property": ["The learned potential PET-OMat, first guess at the structure, which DFT may not use (20 atoms): 8 s on 4 vCPUs (Intel Xeon).", "The learned potential PET-OMat, screening and relaxations of candidate slabs, 4 runs (at most 112 atoms): from 71 s (1 face) to 1.9 min (9 faces) on 16 vCPUs (AMD EPYC), summing to 6.0 min.", "r²SCAN relaxation in a fixed cell, 5 runs (cell with vacuum): from 37 s (40 atoms, 36 k-points, 5 steps) to 6.3 min (60 atoms, 24 k-points, 6 steps) on 16 vCPUs, summing to 15 min.", "r²SCAN single point, 8 runs: from 28 s (20 atoms, 756 k-points) to 5.2 min (60 atoms, 54 k-points, cell with vacuum) on 16 vCPUs, summing to 14 min.", "Together these used 9.2 vCPU-hours.", "These runs were for 5 cuts of its faces together."]}}